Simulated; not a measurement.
{"formula": "Sc2Pd2BiSb", "space_group": "Pm", "property": "electric field gradients and quadrupole couplings", "method": {"name": "r²SCAN", "program": "dft", "known_error": "In our tests on 74 crystals, 83 quadrupole couplings of various elements lay typically 10% from the measured ones, and within 25% four times in five, though small ones can be far off."}, "notes": ["The gradients are for atoms at rest. Vzz is the tensor's principal value of largest size. A coupling is the size of eQVzz/h, for the isotope's tabulated quadrupole moment Q (Stone, IAEA, INDC(NDS)-0833, 2021, and for Bi arXiv:2503.19488). A site's number counts its element's sites in the structure's order. The gradients are calculated with harder PAW data than usual, which can change the gradients at elements other than Bi by about a tenth.", "Spin–orbit coupling is left out, which can move the gradients at and beside Bi and Sb. In our tests it moved some heavy elements' by next to nothing, and Bi's in Bi₂Se₃ by over half.", "The remaining notes are on the crystal's structure and ground state.", "The ground state's band edges weren't searched for again with spin–orbit coupling, so its gap with that may be too wide. The ground state's two gaps alone don't show whether spin–orbit coupling has inverted the bands.", "Without spin–orbit coupling, the gap in r²SCAN of a compound of Pb, Bi or Po can be far wider than the real one, as it is in PbTe and Bi₂Te₃."], "caution": "Some of these results are doubtful; see the notes after them.", "values": {"sites": {"Sc1": {"Vzz_1e21_V_per_m2": 0.21, "asymmetry": 0.26, "isotope": "45Sc", "quadrupole_coupling_size_MHz": 1.13, "highest_NQR_line_MHz": 0.241}, "Sc2": {"Vzz_1e21_V_per_m2": 0.27, "asymmetry": 0.45, "isotope": "45Sc", "quadrupole_coupling_size_MHz": 1.43, "highest_NQR_line_MHz": 0.299}, "Sc3": {"Vzz_1e21_V_per_m2": -0.124, "asymmetry": 0.88, "isotope": "45Sc", "quadrupole_coupling_size_MHz": 0.657, "highest_NQR_line_MHz": 0.129}, "Sc4": {"Vzz_1e21_V_per_m2": 0.38, "asymmetry": 0.38, "isotope": "45Sc", "quadrupole_coupling_size_MHz": 2.03, "highest_NQR_line_MHz": 0.429}, "Sc5": {"Vzz_1e21_V_per_m2": 0.24, "asymmetry": 0.43, "isotope": "45Sc", "quadrupole_coupling_size_MHz": 1.27, "highest_NQR_line_MHz": 0.267}, "Sc6": {"Vzz_1e21_V_per_m2": -0.32, "asymmetry": 0.07, "isotope": "45Sc", "quadrupole_coupling_size_MHz": 1.68, "highest_NQR_line_MHz": 0.36}, "Sc7": {"Vzz_1e21_V_per_m2": -0.172, "asymmetry": 0.51, "isotope": "45Sc", "quadrupole_coupling_size_MHz": 0.916, "highest_NQR_line_MHz": 0.191}, "Sc8": {"Vzz_1e21_V_per_m2": -0.34, "asymmetry": 0.27, "isotope": "45Sc", "quadrupole_coupling_size_MHz": 1.82, "highest_NQR_line_MHz": 0.388}, "Pd1": {"Vzz_1e21_V_per_m2": null}, "Pd2": {"Vzz_1e21_V_per_m2": null}, "Pd3": {"Vzz_1e21_V_per_m2": null}, "Pd4": {"Vzz_1e21_V_per_m2": null}, "Pd5": {"Vzz_1e21_V_per_m2": null}, "Pd6": {"Vzz_1e21_V_per_m2": null}, "Pd7": {"Vzz_1e21_V_per_m2": null}, "Pd8": {"Vzz_1e21_V_per_m2": null}, "Bi1": {"Vzz_1e21_V_per_m2": -0.63, "asymmetry": 0.98, "isotope": "209Bi", "quadrupole_coupling_size_MHz": 6.43, "highest_NQR_line_MHz": 0.982}, "Bi2": {"Vzz_1e21_V_per_m2": 2.65, "asymmetry": 0.8, "Vzz_axis": "at 69° to its shortest bond (to Pd)", "isotope": "209Bi", "quadrupole_coupling_size_MHz": 27.0, "highest_NQR_line_MHz": 4.26}, "Bi3": {"Vzz_1e21_V_per_m2": 2.19, "asymmetry": 0.18, "Vzz_axis": "at 90° to its shortest bond (to Pd)", "isotope": "209Bi", "quadrupole_coupling_size_MHz": 22.3, "highest_NQR_line_MHz": 3.71}, "Bi4": {"Vzz_1e21_V_per_m2": 2.42, "asymmetry": 0.85, "Vzz_axis": "along c (towards a neighbouring Pd)", "isotope": "209Bi", "quadrupole_coupling_size_MHz": 24.7, "highest_NQR_line_MHz": 3.86}, "Sb1": {"Vzz_1e21_V_per_m2": -0.79, "asymmetry": 0.36, "isotope": "121Sb", "quadrupole_coupling_size_MHz": 10.4, "highest_NQR_line_MHz": 3.03}, "Sb2": {"Vzz_1e21_V_per_m2": -1.07, "asymmetry": 0.23, "isotope": "121Sb", "quadrupole_coupling_size_MHz": 14.1, "highest_NQR_line_MHz": 4.18}, "Sb3": {"Vzz_1e21_V_per_m2": 0.85, "asymmetry": 0.6, "isotope": "121Sb", "quadrupole_coupling_size_MHz": 11.2, "highest_NQR_line_MHz": 3.16}, "Sb4": {"Vzz_1e21_V_per_m2": 0.53, "asymmetry": 0.88, "isotope": "121Sb", "quadrupole_coupling_size_MHz": 6.9, "highest_NQR_line_MHz": 1.86}}}, "structure": {"cell": {"a": 11.093, "b": 4.527, "c": 11.1, "beta": 109.48}, "sites": [["Sc", "1a", 0, 0, 0], ["Sc", "1a", 0.2469, 0, 0.751], ["Sc", "1a", 0.4964, 0, 0.4941], ["Sc", "1a", 0.7498, 0, 0.2487], ["Sc", "1b", 0.1231, 0.5, 0.3705], ["Sc", "1b", 0.3723, 0.5, 0.1233], ["Sc", "1b", 0.626, 0.5, 0.8759], ["Sc", "1b", 0.8717, 0.5, 0.6233], ["Pd", "1a", 0.2441, 0, 0.9992], ["Pd", "1a", 0.4985, 0, 0.7486], ["Pd", "1a", 0.7424, 0, 0.4928], ["Pd", "1a", 0.9993, 0, 0.2441], ["Pd", "1b", 0.1223, 0.5, 0.6289], ["Pd", "1b", 0.3721, 0.5, 0.3668], ["Pd", "1b", 0.6293, 0.5, 0.1289], ["Pd", "1b", 0.8788, 0.5, 0.879], ["Bi", "1a", 0.4985, 0, 0.9997], ["Bi", "1a", 0.7491, 0, 0.7482], ["Bi", "1a", 0.9977, 0, 0.4976], ["Bi", "1b", 0.3723, 0.5, 0.6217], ["Sb", "1a", 0.2481, 0, 0.2478], ["Sb", "1b", 0.1237, 0.5, 0.8748], ["Sb", "1b", 0.6223, 0.5, 0.3727], ["Sb", "1b", 0.8745, 0.5, 0.1242]], "relaxed_in": "r²SCAN", "starting_structure": "a calculated one from the Open Quantum Materials Database"}, "ground_state": {"method": "r²SCAN", "program": "dft", "energy_above_hull_meV_per_atom": 1, "magnetic_order": "none"}, "notes_on_the_results": {"notes": ["In 10²¹ V/m², Vzz comes out as +2.27 (asymmetry 0.06) at Pd1, +0.28 (asymmetry 0.22) at Pd2, +2.5 (asymmetry 0.95) at Pd3, +2.21 (asymmetry 0.07) at Pd4, −2.25 (asymmetry 0.07) at Pd5, +2.17 (asymmetry 0.04) at Pd6, −2.45 (asymmetry 0.94) at Pd7 and +2.36 (asymmetry 0.98) at Pd8. That isn't given as a value, since it's what is left of large parts that cancel, on which our codes have disagreed.", "By Löwdin's projections, Bi2's p orbital along the axis of Vzz holds 1.29 electrons, and the two across it 1.30 each on average; Bi3's p orbital along the axis of Vzz holds 1.29 electrons, and the two across it 1.30 each on average; Bi4's p orbital along the axis of Vzz holds 1.29 electrons, and the two across it 1.30 each on average. These counts move charge from anions to cations, so they compare only between sites with like neighbours, and to about 0.03 electron. In our tests an imbalance of under 0.2 electron followed the gradient poorly.", "Where the asymmetry is near 1, Vzz's sign and axis say little."]}, "run_times": {"this_property": ["r²SCAN single point with electric field gradients (24 atoms, 72 k-points, 800 eV cutoff): 85 s on 16 vCPUs (AMD EPYC).", "r²SCAN single point (24 atoms, 72 k-points): 29 s on 16 vCPUs (AMD EPYC).", "Together these used 30 vCPU-minutes."]}}